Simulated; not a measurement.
{"formula": "CsAgCuCl4", "space_group": "P2_1/m", "property": "band gap", "method": {"name": "HSE06, without phonons or spin–orbit coupling", "program": "dft", "known_error": "In our tests on 44 magnetic insulators of 3d metals, HSE06 missed the measured gap, mostly an edge of absorption, by 0.7 eV on average, and was usually too wide."}, "notes": ["The least direct gap is taken within one spin.", "Coordinates of k are in the reciprocal axes of the conventional cell.", "The remaining notes are on the crystal's structure and ground state.", "r²SCAN binds monovalent Cu in halides too weakly against divalent Cu and the metal, by 0.3 to 0.5 eV for each Cu atom in our tests against measurement. So it makes the real CuCl, CuBr and CuI unstable, and halides with less Cu too stable.", "Without a U, r²SCAN+rVV10 can turn an insulating oxide or halide with moments into a metal.", "r²SCAN+rVV10 can give a metal moments that are too large, or that the real one lacks, and can choose the wrong order."], "caution": "The crystal's structure or ground state is in some doubt; see the notes after the results.", "structure": {"cell": {"a": 5.942, "b": 7.151, "c": 9.114, "beta": 107.95}, "sites": [["Cs", "2e", 0.2263, 0.25, 0.4108], ["Ag", "2e", 0.6112, 0.25, 0.984], ["Cu", "2e", 0.1514, 0.25, 0.8163], ["Cl", "2e", 0.05, 0.25, 0.0305], ["Cl", "2e", 0.8223, 0.25, 0.622], ["Cl", "4f", 0.3715, -0.0043, 0.7803]], "relaxed_in": "r²SCAN+rVV10", "starting_structure": "a calculated one from the Alexandria database"}, "values": {"band_gap_eV": 1.33, "gap_type": "indirect", "valence_top_at": "zone-boundary point k = (0, 0, 0.5)", "conduction_bottom_at": "zone-boundary point k = (0.5, 0, 0)", "least_direct_gap_eV": 1.36, "least_direct_gap_at": "zone-boundary point k = (0.5, 0, 0)", "sizes_of_the_largest_moments_within_atomic_spheres_μB": {"Cu": 0.66}}, "ground_state": {"method": "r²SCAN+rVV10", "program": "dft", "energy_above_hull_meV_per_atom": 69, "band_gap_eV": 0.0, "magnetic_order": "ferromagnetic", "kind_of_order_is_decided_in_this_method": false}, "notes_on_the_results": {"notes": ["Both edges belong to the minority spin.", "The structure was relaxed as a metal's, since r²SCAN+rVV10 leaves it no gap.", "The remaining notes are on the crystal's structure and ground state.", "Started from a learned potential's guess instead, DFT relaxes the crystal into another form, with space group P2_1/m and 27.07 Å³ per atom, which is 5 meV per atom lower.", "The magnetic order is undecided, since the lowest states are too close to rank with confidence."]}, "run_times": {"this_property": ["HSE06 single point with band energies, 2 runs (14 atoms, 54 k-points, spin-polarised): 77 s (bands at 8 k-points) and 79 s (bands at 5 k-points) on 32 vCPUs (Intel Xeon)."]}}